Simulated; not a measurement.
{"formula": "La3SbN", "space_group": "P4/mbm", "property": "Bader charges", "method": {"name": "r²SCAN+rVV10, with Bader's analysis of the density", "program": "our DFT code", "known_error": "In our tests on over 100 crystals, our DFT code's and VASP's mean charges of an element differed by 0.01 e in the median, and by about 0.3 e at most, in perchlorates, where our DFT code's match a calculation with all the electrons."}, "notes": ["A Bader charge is not an oxidation state: in a salt it's usually smaller, and in an alloy it also counts how the atoms share the space.", "Our own script averages the atoms' charges, and gives any maximum of the density on a bond between two like atoms of a non-metal or metalloid to those atoms.", "Electrons between the atoms, as in an electride, count as an atom's unless the density has a maximum there.", "The values leave out spin–orbit coupling."], "values": {"mean_charges_e": {"La": 1.25, "Sb": -1.9, "N": -1.85}, "mean_basin_volumes_Å3": {"La": 24.1, "Sb": 42.9, "N": 14.4}}, "structure": {"cell": {"a": 7.138, "c": 5.081}, "sites": [["La", "2a", 0, 0, 0], ["La", "4h", 0.2316, 0.7316, 0.5], ["Sb", "2d", 0, 0.5, 0], ["N", "2b", 0, 0, 0.5]], "relaxed_in": "r²SCAN+rVV10", "starting_structure": "a calculated one from the Alexandria database"}, "ground_state": {"method": "r²SCAN+rVV10", "program": "our DFT code", "energy_above_hull_meV_per_atom": 32, "magnetic_order": "none"}, "notes_on_the_results": {"notes": ["The remaining notes are on the crystal's structure and ground state.", "Another structure of this formula, one from OQMD in space group P6_3/mmc, lies 12 meV per atom below the crystal."]}, "run_times": {"this_property": ["Our DFT code, r²SCAN+rVV10 single point with Bader charges (10 atoms, 350 k-points): 29 s on 4 vCPUs (AMD EPYC)."]}}